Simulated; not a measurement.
{"formula": "HfZrTiNi3PdAs4", "space_group": "Pm", "property": "relaxed structure and formation energy", "method": {"name": "r²SCAN", "program": "dft", "known_error": "On compounds other than oxides and halides in our tests, it missed measured formation enthalpies by 0.06 eV per atom and volumes by 1.6% on average. Its competing phases and elements may have used any of our builds. Put on one zero, their energies agreed within 0.13 meV per atom in nine of ten, but about one magnetic run in fifty ended in another state."}, "notes": ["A learned potential took the relaxation's first steps, and DFT finished it. No distortion of lower symmetry was looked for, except any that an order of spins or orbitals brings, so the crystal may be unstable against one.", "The values with spin–orbit coupling rest on a further run, with no atom moved. All the others leave it out.", "The hull is built from a list of measured and predicted phases of these elements, in the same method. Most of those were relaxed by a learned potential and then loosely by DFT, which in a few left the potential's cell as it was.", "In our tests the cohesive energies of 22 transition metals missed by 0.4 eV per atom on average, and a compound carries its elements' errors in proportion.", "The states at the Fermi level are averaged over about 0.1 eV.", "A label such as Ni1 counts that element's sites, in the structure's order.", "The formation energy is relative to hcp Hf, ω-Zr (lower in r²SCAN than its usual form), ω-Ti (lower in r²SCAN than its usual form), ferromagnetic fcc Ni, fcc Pd (ferromagnetic in r²SCAN, unlike the real metal; the moments lower that metal by about 10 meV per Pd atom) and black As (not its usual form).", "Our list of phases has no other structure of this formula, so none was compared."], "values": {"formation_energy_eV_per_atom": -0.799, "energy_above_hull_meV_per_atom": 36, "cohesive_energy_eV_per_atom": 5.01, "band_gap_eV": 0.0, "states_at_fermi_level_per_eV_per_atom": 0.18, "unenhanced_sommerfeld_coefficient_mJ_per_K2_per_mol_of_atoms": 0.42, "density_g_per_cm3": 8.4, "volume_Å3_per_atom": 16.16, "magnetic_order": "none", "formation_energy_with_spin_orbit_eV_per_atom": -0.798, "band_gap_with_spin_orbit_eV": 0.0, "states_at_fermi_level_with_spin_orbit_per_eV_per_atom": 0.18, "dimensions_of_bonding": 3, "is_polar": true, "nearest_neighbours_Å": {"Ni–As": 2.33, "Pd–As": 2.48, "Hf–As": 2.58, "Ti–As": 2.66, "Zr–As": 2.68}, "neighbours": {"Hf": "5 As (1 at 2.58, 2 at 2.66 and 2 at 2.74 Å), 5 Ni (2 at 2.87, 1 at 3.09 and 2 at 3.13 Å), 1 Pd at 2.87 Å and 2 Ti at 3.24 and 3.45 Å [1 more As at 3.59 Å]", "Zr": "5 As (2 at 2.68, 1 at 2.77 and 2 at 2.82 Å), 4 Ni (1 at 2.76, 2 at 2.82 and 1 at 3.01 Å), 2 Pd at 3.01 Å and 2 Ti at 3.39 Å [1 more As at 3.49 Å]", "Ti": "5 As (2 at 2.66, 1 at 2.68 and 2 at 2.74 Å), 5 Ni (1 at 2.69, 2 at 2.81 and 2 at 2.89 Å), 1 Pd at 3.18 Å, 2 Hf at 3.24 and 3.45 Å and 2 Zr at 3.39 Å [1 more As at 3.54 Å]", "Ni1": "4 As (2 at 2.36, 1 at 2.46 and 1 at 2.51 Å), 2 Ni at 2.61 Å, 1 Ti at 2.69 Å, 2 Zr at 2.82 Å and 1 Hf at 3.09 Å [NiAs₄ tetrahedron, angles 101 to 113°]", "Ni2": "4 As (1 at 2.33, 1 at 2.38 and 2 at 2.40 Å), 2 Ni at 2.61 Å, 1 Zr at 2.76 Å, 2 Ti at 2.81 Å and 2 Hf at 3.13 Å [NiAs₄ tetrahedron, angles 102 to 115°]", "Ni3": "4 As (2 at 2.39, 1 at 2.46 and 1 at 2.73 Å), 2 Pd at 2.87 Å, 2 Hf at 2.87 Å, 2 Ti at 2.89 Å and 1 Zr at 3.01 Å [NiAs₄ tetrahedron, uneven bonds, angles 93 to 119°]", "Pd": "4 As (1 at 2.48, 1 at 2.51 and 2 at 2.52 Å), 2 Ni at 2.87 Å, 1 Hf at 2.87 Å, 2 Zr at 3.01 Å and 1 Ti at 3.18 Å [PdAs₄ tetrahedron, angles 97 to 119°]", "As1": "3 Ni (2 at 2.40 and 1 at 2.46 Å), 1 Pd at 2.48 Å, 1 Hf at 2.58 Å and 2 Zr at 2.82 Å", "As2": "3 Ni (2 at 2.39 and 1 at 2.51 Å), 1 Pd at 2.51 Å, 2 Zr at 2.68 Å and 1 Ti at 2.68 Å", "As3": "2 Ni at 2.33 and 2.73 Å, 2 Pd at 2.52 Å, 2 Ti at 2.66 Å, 2 Hf at 2.74 Å and 1 Zr at 2.77 Å", "As4": "4 Ni (2 at 2.36, 1 at 2.38 and 1 at 2.46 Å), 2 Hf at 2.66 Å and 2 Ti at 2.74 Å"}, "shortest_distances_of_other_pairs_Å": {"Hf–Hf": 3.79, "Zr–Zr": 3.79, "Ti–Ti": 3.79, "Pd–Pd": 3.79}, "lowest_mixture_of_other_formulas": [{"formula": "Ti3Ni4As4", "space_group": "Pm", "share_of_atoms": 0.333, "formation_energy_eV_per_atom": -0.76, "structure_is_from": "OQMD"}, {"formula": "Zr2Ni3As3", "space_group": "Pnma", "share_of_atoms": 0.327, "formation_energy_eV_per_atom": -0.861, "structure_is_from": "OQMD"}, {"formula": "Hf3Pd4As4", "space_group": "Pm", "share_of_atoms": 0.191, "formation_energy_eV_per_atom": -0.847, "structure_is_from": "OQMD"}, {"formula": "Hf3Ni3As4", "space_group": "I-43d", "share_of_atoms": 0.096, "formation_energy_eV_per_atom": -0.851, "structure_is_from": "Alexandria"}, {"formula": "HfPd3", "space_group": "P6_3/mmc", "share_of_atoms": 0.029, "formation_energy_eV_per_atom": -0.881, "structure_is_from": "the Materials Project"}, {"formula": "HfZr3As4", "space_group": "P3m1", "share_of_atoms": 0.024, "formation_energy_eV_per_atom": -1.288, "structure_is_from": "OQMD"}], "energy_above_that_mixture_meV_per_atom": 36}, "structure": {"cell": {"a": 6.455, "b": 3.792, "c": 7.263, "beta": 90.07}, "sites": [["Hf", "1a", 0, 0, 0], ["Zr", "1b", 0.4543, 0.5, 0.5042], ["Ti", "1a", 0.5169, 0, 0.1213], ["Ni", "1a", 0.6043, 0, 0.7589], ["Ni", "1b", 0.3581, 0.5, 0.8738], ["Ni", "1b", 0.8215, 0.5, 0.2497], ["Pd", "1a", 0.1206, 0, 0.3801], ["As", "1a", 0.2269, 0, 0.7079], ["As", "1a", 0.7373, 0, 0.4347], ["As", "1b", 0.2353, 0.5, 0.176], ["As", "1b", 0.7237, 0.5, 0.9216]], "relaxed_in": "r²SCAN", "before_relaxation": {"source": "a calculated one from the Open Quantum Materials Database", "space_group": "Pm", "cell": {"a": 6.443, "b": 3.81, "c": 7.339, "beta": 90.21}, "sites": [["Hf", "1a", 0, 0, 0], ["Zr", "1b", 0.4525, 0.5, 0.5039], ["Ti", "1a", 0.518, 0, 0.1255], ["Ni", "1a", 0.6019, 0, 0.7597], ["Ni", "1b", 0.35, 0.5, 0.8733], ["Ni", "1b", 0.8245, 0.5, 0.2514], ["Pd", "1a", 0.1204, 0, 0.3788], ["As", "1a", 0.2198, 0, 0.7054], ["As", "1a", 0.7376, 0, 0.4381], ["As", "1b", 0.236, 0.5, 0.1765], ["As", "1b", 0.7207, 0.5, 0.9241]]}}, "notes_on_the_results": {"notes": ["Through its 5 As, Hf shares edges with 2 Hf, 2 Ti, 5 Ni and 1 Pd, and corners with 4 Zr, 4 Ti, 5 Ni and 3 Pd. Through its 5 As, Zr shares edges with 2 Zr, 2 Ti, 4 Ni and 2 Pd, and corners with 4 Hf, 6 Ni and 2 Pd. Through its 5 As, Ti shares edges with 2 Hf, 2 Zr, 2 Ti, 5 Ni and 1 Pd, and corners with 4 Hf, 5 Ni and 3 Pd. Through its 4 As, Ni1 shares edges with 1 Hf, 2 Zr, 1 Ti and 2 Ni, and corners with 3 Hf, 3 Ti, 6 Ni (Ni–As–Ni 107 to 127°) and 2 Pd. Through its 4 As, Ni2 shares edges with 2 Hf, 1 Zr, 2 Ti and 2 Ni, and corners with 2 Hf, 3 Zr, 4 Ni (Ni–As–Ni 104 to 121°) and 4 Pd. Through its 4 As, Ni3 shares edges with 2 Hf, 1 Zr, 2 Ti and 2 Pd, and corners with 3 Zr, 2 Ti and 8 Ni (Ni–As–Ni 105 to 127°). Through its 4 As, Pd shares edges with 1 Hf, 2 Zr, 1 Ti and 2 Ni, and corners with 3 Hf, 2 Zr, 3 Ti, 6 Ni and 2 Pd (Pd–As–Pd 98°).", "No lower state came from starting with parallel or opposed spins.", "It has no gap, as the valence and conduction bands overlap, by at least 0.25 eV.", "With spin–orbit coupling it has no gap, as the valence and conduction bands overlap by at least 0.25 eV. Without it there is none, as they overlap by at least 0.25 eV. The two overlaps come from different k-points, so a change in them needn't all be the coupling's."]}, "run_times": {"relaxation_and_ground_state": ["The learned potential PET-OMat, first guess at the structure, which DFT may not use (11 atoms): 8 s on 4 vCPUs (Intel Xeon).", "r²SCAN single point, 4 runs (11 atoms): from 36 s (192 k-points, light settings) to 41 s (48 k-points, spin-polarised) on 4 vCPUs (Intel Xeon), summing to 2.5 min.", "r²SCAN single point, 8 runs: from 17 s (11 atoms, 192 k-points, spin-polarised, light settings) to 49 s (22 atoms, 96 k-points, spin-polarised, light settings) on 16 vCPUs, summing to 4.2 min.", "r²SCAN relaxation (11 atoms, 210 k-points, 6 steps): 40 s on 16 vCPUs (Intel Xeon).", "r²SCAN single point with band energies, 3 runs (11 atoms, 252 k-points): from 21 s (bands at 35 k-points) to 57 s (bands at 334 k-points) on 16 vCPUs, summing to 1.9 min.", "r²SCAN single point with band energies (11 atoms, 252 k-points, bands at 15 k-points): 87 s on 4 vCPUs (Intel Xeon).", "r²SCAN single point with density of states (11 atoms, 96 k-points, 768-point k-mesh for the density of states): 35 s on 16 vCPUs (Intel Xeon).", "r²SCAN+SOC single point with density of states (11 atoms, 96 k-points, 768-point k-mesh for the density of states): 38 s on 16 vCPUs (AMD EPYC).", "r²SCAN+SOC single point with band energies (11 atoms, 96 k-points, bands at 14 k-points): 16 s on 16 vCPUs (AMD EPYC).", "Together these used 2.5 vCPU-hours."]}}